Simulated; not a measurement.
{"material": "amorphous Zr₅₆Cu₃₇Al₇", "family": "amorphous metals", "design": {"base": "Zr", "second": "Cu", "second_percent": 37, "third": "Al", "third_percent": 7, "fourth": null, "fourth_percent": 0}, "nominal_atomic_percent": {"Al": 7.0, "Cu": 37.0, "Zr": 56.0}, "method": "The learned potential PET-MAD-S 1.6 cooled 6 melts of about 100 atoms (starting temperature 2000 to 2400 K) at 22 to 26 K/ps, with its pressure corrected to DFT's, to 45% of their starting temperature, and then to 300 K in a few ps. r²SCAN then relaxed each glass's atoms and volume at 0 K. So fast a quench leaves more disorder than a real glass has, and the composition may really crystallise or unmix. VASP then calculated the cells in r²SCAN at one k-point, without spin. A cell counts as relaxed if no force is over 0.15 eV/Å. For the moduli, our DFT code relaxed the atoms of each cell further, to a tolerance of 0.01 eV/Å, in r²SCAN at one k-point, at VASP's volume and with spin treated as in VASP. In the cells that gave moduli, atoms moved by up to 0.20 Å, so some of the moduli are of a slightly different structure from the other values'. Our DFT code then relaxed the atoms again under each of six strains, at ±1%. A cell gives no moduli if an atom then moves by over 0.15 Å. The cells that stay elastic may be stiffer than the others. A standard error from two or three cells can be far too small. One k-point is coarse for a metal, so a finer mesh could move the moduli either way. The moduli are Voigt's averages, an upper bound. Neighbours are counted within the mean of their solid-angle shells, and their means are over the atoms. The mean bond length averages each kind of bond's median. The formation energy is from the elements' crystals and molecules, whose runs had their own cutoff and k-meshes, with no correction.", "check_against_measurements": {"summary": "Against measurements on amorphous metals, this method's mean error, and its root-mean-square error in a change, were: density 3% high and 9% (31 cases); Young's modulus 9% low and 17% (58 cases, and 2 with no value). Over amorphous materials of all sorts, they were 1% high and 2% for 50 bond lengths, and 1% high and 13% for 53 coordination numbers. No formation energy or thermal conductivity was compared. Magnetisations were compared almost only for alloys rich in Fe, Co and Ni. The spins start parallel, so a dilute alloy can keep a moment here and really be no ferromagnet, as Co₄₅Y₅₅ did, with 0.12 T. Moduli for which DFT relaxed the atoms under strain, as here, weren't compared with measurements. In those that were, a learned potential proposed how the atoms shift, which relaxes them less fully, and so gives stiffer values. So this record's method is probably further below measured moduli, on average, than that comparison shows.", "properties": {"density": {"bar": "missed, with an error in a change of 9%, against a bar of 5.5% and 80% for predicting no change", "least_change_taken_as_resolved": "10%"}, "Young's modulus": {"bar": "unchecked", "least_change_taken_as_resolved": "22%"}}}, "density_g_per_cm3": {"mean": 6.913, "standard_error": 0.007, "cells": 6}, "youngs_modulus_gpa": {"mean": 68.404, "standard_error": 3.397, "cells": 3}, "mean_coordination": {"mean": 12.257, "standard_error": 0.054, "cells": 6}, "mean_bond_length_angstrom": {"mean": 2.967, "standard_error": 0.004, "cells": 6}, "formation_energy_ev_per_atom": {"mean": -0.083, "standard_error": 0.001, "cells": 6}, "reuss_lower_bound_on_youngs_modulus_gpa": 63.518, "neighbours": {"Al": {"Al": {"number": 0.333, "median_distance_angstrom": 2.812}, "Cu": {"number": 3.738, "median_distance_angstrom": 2.584}, "Zr": {"number": 7.667, "median_distance_angstrom": 3.006}}, "Cu": {"Al": {"number": 0.707, "median_distance_angstrom": 2.584}, "Cu": {"number": 2.946, "median_distance_angstrom": 2.611}, "Zr": {"number": 7.072, "median_distance_angstrom": 2.849}}, "Zr": {"Al": {"number": 0.958, "median_distance_angstrom": 3.006}, "Cu": {"number": 4.673, "median_distance_angstrom": 2.849}, "Zr": {"number": 7.702, "median_distance_angstrom": 3.237}}}, "notes_on_the_results": {"remarks": ["Cell 2 gave no elastic constants. An atom moved by over 0.15 Å under a strain of 1%, which doesn't count as elastic.", "Cell 4 gave no elastic constants. An atom moved by over 0.15 Å under a strain of 1%, which doesn't count as elastic.", "Cell 5 gave no elastic constants. An atom moved by over 0.15 Å under a strain of 1%, which doesn't count as elastic."]}, "run_times": ["tight r²SCAN relaxation in our DFT code, 6 runs (100 atoms): 45 to 145 s each on 16 vCPUs (AMD EPYC, Intel Xeon).", "r²SCAN relaxations in our DFT code at a strain of each sign, 23 runs (100 atoms): 78 to 258 s each on 16 vCPUs (AMD EPYC, Intel Xeon)."]}